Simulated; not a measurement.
{"formula": "AgCu2GeS4", "space_group": "I-42m", "property": "plasma frequency and Fermi velocity", "method": {"name": "r²SCAN", "program": "The DFT code and BoltzTraP2 26.3.1", "known_error": "In our tests on 28 metals, its plasma frequencies missed the measured ones by 13% in the median and were mostly too high, most of all in the magnets Fe and FeSn, at 1.7 and 2.6 times the measured."}, "notes": ["BoltzTraP2 interpolated the bands from 153 irreducible k-points. The sums over the Fermi surface are at 300 K, without spin–orbit coupling. The plasma frequency is Drude's, unscreened. All electrons are taken to have one mean free path λ, which isn't calculated. Correlations that make electrons heavier are left out."], "caution": "The crystal's structure or ground state is in some doubt; see the notes after the results.", "structure": {"cell": {"a": 5.481, "c": 10.279}, "sites": [["Ag", "2a", 0, 0, 0], ["Cu", "4d", 0, 0.5, 0.25], ["Ge", "2b", 0, 0, 0.5], ["S", "8i", 0.2296, 0.2296, 0.3669]], "relaxed_in": "r²SCAN", "starting_structure": "a calculated one from the Alexandria database"}, "values": {"plasma_frequency_eV": 2.46, "rms_fermi_velocity_1e5_m_per_s": 2.33, "resistivity_times_mean_free_path_1e-16_ohm_m2": 21.4, "lowest_plasma_frequency_eV": 2.29, "highest_plasma_frequency_eV": 2.54, "resistivity_times_mean_free_path_along_best_axis_1e-16_ohm_m2": 19.9, "resistivity_times_mean_free_path_along_worst_axis_1e-16_ohm_m2": 25.2}, "ground_state": {"method": "r²SCAN", "program": "dft", "energy_above_hull_meV_per_atom": 11, "magnetic_order": "none", "kind_of_order_is_decided_in_this_method": false}, "notes_on_the_results": {"notes": ["The plasma frequency is 2.54 eV in the ab plane and 2.29 along c, with a root mean square of 2.46. On their own k-mesh, these sums have 0.82 states per eV and atom at the Fermi level.", "The resistivity times λ is 19.9 × 10⁻¹⁶ Ω m² in the ab plane and 25.2 along c, with a harmonic mean of 21.4.", "The remaining notes are on the crystal's structure and ground state.", "The magnetic order is undecided, since the lowest states are too close to rank with confidence."]}, "run_times": {"this_property": ["r²SCAN single point with band energies, 2 runs (8 atoms, 288 k-points): 18 s (bands at 50 k-points) and 31 s (bands at 153 k-points) on 4 vCPUs (AMD EPYC).", "r²SCAN single point with band energies (8 atoms, 288 k-points, bands at 320 k-points): 17 s on 16 vCPUs (AMD EPYC).", "BoltzTraP2, band interpolation and Boltzmann transport, 2 runs (8 atoms): 2 s (4 bands, 153 irreducible k-points) and 3 s (3 bands, 50 irreducible k-points) on 4 vCPUs (AMD EPYC).", "Together these used 8.1 vCPU-minutes."]}}